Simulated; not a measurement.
{"title": "The residual resistivity of amorphous Ru60Mo15N25", "composition, at.%": {"Ru": 60.0, "Mo": 15.0, "N": 25.0}, "series": ["The residual resistivity of amorphous Ru–Mo–N with Ru:Mo about 4:1", "The residual resistivity of amorphous Ru–Mo–N with about 25 at.% N"], "method": "The Kubo–Greenwood formula, summed by our own script on the levels and velocities of plane-wave PAW DFT in VASP 6.6.1, in r²SCAN, PBEsol and LDA, all on structures that PBEsol relaxed at 520 eV on 2×2×2 k-points. Each method has one self-consistent run on each cell, on 8 other inequivalent k-points, at 400 eV, with a Gaussian smearing of 0.1 eV and the PBE PAW datasets N, Mo and Ru. The runs have no spin, and no moments were tried. A periodic cell conducts perfectly by itself, so each one's conductivity, as a mean over directions, was summed with an added scattering rate η of 0.1 to 0.5 eV (a Lorentzian's half width), and fitted to 1/(ρ + aη) + cη. The result is the cells' mean ρ, and the extrapolation is our own. The atoms are at rest, so it leaves out phonons, as well as grain boundaries, surfaces, spin–orbit coupling and localisation beyond the cell.", "structures found by": "Three glasses of 140 atoms in a cube were quenched on the learned potential PET-MAD-XS, which has no spin, with every mass set to 40 u. Each random packing was held at 4200 K for 4 ps, cooled to 1260 K at a fixed volume, in 20 ps, and then further at zero pressure. The learned potential PET-MAD relaxed its atoms, and PBEsol then relaxed those and its volume. That is a far faster quench than any real one, and a deposited film may be less dense, differently ordered, partly crystalline or of several phases.", "our tests": "We haven't tested the size of the glass's cell, or the speed of its quench.", "lab check": "This method missed its lab check on glasses. r²SCAN (or PBEsol, for one with moments) was off by a factor of 1.5 on average, where our limit for passing is 1.35, against the measured resistivities of 14 amorphous alloys of transition metals with Si, Al or N. It was too low for 12 of them, and sevenfold too low for the richest in Si. It also put two of Ti with Si in the wrong order, among three pairs that differ only in composition. All were of two elements, only one had N, and none had Cu, Ru, Rh, Ir, B, C, O or two transition metals.", "results": {"r²SCAN": {"the residual resistivity, in µΩ·cm": 136, "the same from each cell alone, µΩ·cm": [130, 141, 138], "the same from η of 0.2 to 0.6 eV, µΩ·cm": 134, "states at the Fermi level, per eV and atom": 0.71}, "PBEsol": {"the residual resistivity, in µΩ·cm": 132, "the same from each cell alone, µΩ·cm": [125, 136, 133], "the same from η of 0.2 to 0.6 eV, µΩ·cm": 129, "states at the Fermi level, per eV and atom": 0.75}, "LDA": {"the residual resistivity, in µΩ·cm": 131, "the same from each cell alone, µΩ·cm": [125, 136, 133], "the same from η of 0.2 to 0.6 eV, µΩ·cm": 129, "states at the Fermi level, per eV and atom": 0.75}}, "the methods' range, as % of their mean": 4, "each element's rough share of the states at the Fermi level within the atoms' spheres, in r²SCAN, %": {"Ru": 82, "Mo": 14, "N": 4}, "the relaxed cells, in PBEsol": {"density, g/cm³": 10.6, "shortest and typical distance from an atom of the first element to the nearest of the second, Å": {"Mo–Mo": [2.65, 2.89], "Mo–N": [1.93, 2.02], "Mo–Ru": [2.43, 2.6], "N–N": [2.44, 2.72], "N–Ru": [1.89, 1.97], "Ru–Ru": [2.42, 2.55]}}, "the first cell": {"vectors, Å": [[11.969, 0.0, 0.0], [0.0, 11.969, 0.0], [0.0, 0.0, 11.969]], "atoms, Å": [["N", 2.18, 0.06, 7.32], ["N", 11.69, 0.27, 8.97], ["N", 0.53, 7.53, 1.69], ["N", 9.09, 9.79, 8.3], ["N", 10.17, 2.21, 10.96], ["N", 9.22, 5.96, 1.25], ["N", 8.53, 7.99, 3.92], ["N", 8.24, 11.47, 5.41], ["N", 4.66, 0.17, 5.93], ["N", 7.25, 7.84, 1.5], ["N", 6.86, 9.42, 5.58], ["N", 1.05, 2.32, 8.05], ["N", 11.01, 8.06, 11.75], ["N", 4.31, 8.34, 5.08], ["N", 3.6, 11.4, 0.42], ["N", 5.37, 5.79, 3.72], ["N", 5.69, 3.22, 4.78], ["N", 0.3, 10.35, 6.69], ["N", 6.06, 11.43, 3.44], ["N", 0.74, 4.93, 5.16], ["N", 3.89, 1.15, 9.18], ["N", 6.58, 10.16, 8.11], ["N", 7.59, 7.27, 7.33], ["N", 9.58, 1.39, 7.21], ["N", 1.75, 10.58, 9.59], ["N", 0.56, 5.56, 8.09], ["N", 1.01, 10.16, 1.18], ["N", 1.29, 1.99, 4.59], ["N", 6.82, 1.36, 6.51], ["N", 6.67, 4.74, 7.29], ["N", 3.5, 4.79, 11.49], ["N", 7.07, 8.69, 10.73], ["N", 10.06, 11.36, 11.43], ["N", 3.82, 6.74, 1.92], ["N", 7.53, 4.87, 10.49], ["Mo", 4.86, 5.83, 7.4], ["Mo", 6.48, 0.13, 0.03], ["Mo", 11.22, 6.21, 0.84], ["Mo", 11.07, 9.97, 0.41], ["Mo", 1.05, 3.21, 6.19], ["Mo", 6.57, 5.01, 5.16], ["Mo", 1.79, 11.1, 11.48], ["Mo", 6.48, 11.27, 6.46], ["Mo", 10.51, 2.02, 8.84], ["Mo", 3.72, 6.85, 11.71], ["Mo", 9.58, 6.8, 7.99], ["Mo", 11.65, 0.65, 10.95], ["Mo", 2.84, 1.15, 5.8], ["Mo", 0.54, 9.16, 2.92], ["Mo", 8.84, 9.44, 5.33], ["Mo", 2.08, 10.04, 7.7], ["Mo", 0.19, 0.56, 7.0], ["Mo", 9.08, 7.9, 0.6], ["Mo", 1.91, 0.76, 9.21], ["Mo", 5.26, 8.18, 1.63], ["Mo", 5.65, 9.49, 3.96], ["Ru", 11.05, 7.9, 4.97], ["Ru", 8.29, 10.13, 11.04], ["Ru", 6.53, 7.07, 11.6], ["Ru", 0.75, 0.09, 1.68], ["Ru", 8.94, 11.91, 1.03], ["Ru", 0.5, 7.38, 7.29], ["Ru", 5.35, 5.41, 1.8], ["Ru", 9.86, 9.3, 2.93], ["Ru", 4.8, 9.54, 8.29], ["Ru", 2.36, 4.42, 3.84], ["Ru", 6.52, 1.23, 2.52], ["Ru", 5.17, 1.4, 7.64], ["Ru", 1.61, 1.97, 0.21], ["Ru", 6.51, 11.65, 9.32], ["Ru", 9.01, 1.91, 2.99], ["Ru", 8.62, 4.38, 7.04], ["Ru", 3.63, 2.52, 10.59], ["Ru", 0.51, 9.01, 9.5], ["Ru", 7.16, 3.71, 2.73], ["Ru", 7.72, 4.93, 0.49], ["Ru", 3.87, 10.35, 5.72], ["Ru", 11.09, 4.04, 11.3], ["Ru", 10.64, 11.82, 2.89], ["Ru", 5.01, 10.87, 1.78], ["Ru", 1.44, 6.73, 4.82], ["Ru", 10.82, 2.0, 0.99], ["Ru", 8.12, 11.22, 3.42], ["Ru", 11.67, 5.16, 3.52], ["Ru", 10.5, 2.84, 6.21], ["Ru", 4.36, 0.45, 3.89], ["Ru", 10.86, 4.49, 8.46], ["Ru", 9.8, 4.14, 1.94], ["Ru", 2.72, 10.64, 3.32], ["Ru", 11.49, 2.48, 3.66], ["Ru", 1.49, 5.23, 11.47], ["Ru", 10.83, 5.47, 6.11], ["Ru", 9.27, 4.22, 4.44], ["Ru", 1.13, 7.83, 11.75], ["Ru", 7.45, 9.84, 1.53], ["Ru", 10.1, 8.33, 10.02], ["Ru", 0.51, 3.89, 1.51], ["Ru", 9.19, 11.42, 7.22], ["Ru", 3.12, 3.9, 1.31], ["Ru", 4.56, 2.91, 3.21], ["Ru", 3.96, 6.15, 5.03], ["Ru", 7.13, 5.95, 8.84], ["Ru", 0.91, 0.11, 4.26], ["Ru", 4.94, 7.32, 9.47], ["Ru", 2.34, 5.34, 7.13], ["Ru", 1.92, 6.23, 2.01], ["Ru", 3.27, 7.97, 6.84], ["Ru", 2.37, 7.16, 9.14], ["Ru", 9.85, 0.74, 5.07], ["Ru", 5.6, 3.04, 0.79], ["Ru", 3.14, 9.21, 10.27], ["Ru", 5.54, 4.81, 10.84], ["Ru", 6.38, 2.15, 10.45], ["Ru", 4.26, 11.73, 10.54], ["Ru", 6.9, 7.01, 3.38], ["Ru", 7.5, 2.45, 5.04], ["Ru", 7.62, 8.58, 8.87], ["Ru", 2.14, 2.02, 2.8], ["Ru", 3.9, 1.27, 1.12], ["Ru", 1.52, 9.27, 5.23], ["Ru", 7.83, 1.78, 8.14], ["Ru", 3.04, 2.87, 8.0], ["Ru", 5.49, 9.61, 11.35], ["Ru", 5.57, 3.63, 8.46], ["Ru", 9.39, 5.85, 10.5], ["Ru", 3.16, 8.13, 3.38], ["Ru", 6.09, 7.59, 5.95], ["Ru", 2.98, 9.37, 1.01], ["Ru", 8.02, 2.27, 0.57], ["Ru", 0.99, 3.14, 9.87], ["Ru", 10.36, 10.83, 9.45], ["Ru", 8.64, 3.33, 10.16], ["Ru", 11.2, 10.45, 5.06], ["Ru", 4.09, 3.62, 5.84], ["Ru", 11.91, 6.41, 9.76], ["Ru", 8.64, 6.71, 5.53], ["Ru", 3.39, 4.89, 9.49], ["Ru", 8.6, 0.79, 10.48], ["Ru", 9.6, 6.58, 3.08], ["Ru", 10.69, 9.23, 7.37]]}, "run_times": ["melting and quenching, on the learned potential PET-MAD-XS, 3 runs (140 atoms): 1,328 to 1,333 s each on 4 vCPUs (AMD EPYC).", "relaxations with the learned potential PET-MAD, and not DFT, 3 runs (140 atoms): 31 to 65 s each on 4 vCPUs (AMD EPYC).", "PBEsol relaxation, in VASP, 11 runs (140 atoms): 779 to 3,482 s each on 32 vCPUs (AMD EPYC, Intel Xeon).", "r²SCAN single point with optical matrix elements, in VASP, 3 runs (140 atoms): 1,006 to 1,732 s each on 32 vCPUs (AMD EPYC, Intel Xeon).", "PBEsol single point with optical matrix elements, in VASP, 3 runs (140 atoms): 916 to 1,444 s each on 32 vCPUs (AMD EPYC).", "LDA single point with optical matrix elements, in VASP, 3 runs (140 atoms): 624 to 877 s each on 32 vCPUs (AMD EPYC, Intel Xeon)."]}